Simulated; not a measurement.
{"material": "amorphous SiO₂/largely crystalline HfO₂ with an oxide layer of 50% B and 50% Pa, at 3.6×10¹⁴ cations/cm²", "family": "thinner and thicker dipole layers between amorphous silica and largely crystalline hafnia", "design": {"dopant": "Pa", "codopant": "B", "share": 50, "cations": 4}, "added_cations_1e14_per_cm2": {"B": 1.81, "Pa": 1.81}, "method": "Learned potentials made this structure. NEP89 quenched the two films, and PET-MAD relaxed them, and then, with every mass set to 25 u, melted the middle of the stack at 5000 K, held it at 3200 K for 4.5 ps, cooled it to 1400 K in 9 ps and then to 100 K, and relaxed it. r²SCAN at 500 eV (PAW, Γ point, dipole correction) then relaxed it for up to 12 steps, towards 0.12 eV/Å. Atoms tagged 0 stayed where the potentials put them, and those tagged 2 moved as one body. The undoped stacks' and crystalline oxides' values were calculated beforehand in the DFT code, with the same PAW files. A threshold shift is the vacuum step of a blank, which is the same stack with a layer of HfO₂, less this stack's. The blank's layer has as many cations as this one. What HSE06 adds to the blank is taken from a blank with eight. No cell was tested for whether bonds still join the silica to the hafnia.", "check_against_measurements": "At this dose the method failed its check. With La, Al and Y, mean shifts from the blank were 0.165 V off, where predicting no shift gives 0.166, though the three came out in the measured order. From the stack with no layer, which wasn't the check's zero, they were 0.05 V off. The measured values were interpolated or scaled from other doses, and the other elements and quantities are unchecked at this one. No measured shift was compared for B. No measured shift was compared for Pa.", "limits": "There is no silicon channel, gate metal or fixed charge, and the layer was put at the interface by hand. The potentials have no explicit long-range electrostatics. PET-MAD's energies favour large dipoles more than r²SCAN's do, so it probably exaggerates differences between layers. The slab's free faces can set its gap. The melt's height is fixed by an assumed volume for each oxide, which the added thickness mostly repeats.", "note": "This is one small glass. Its step scatters from glass to glass by 0.6 to 1.2 V, depending on the layer, so only the mean of many is a prediction. A state's shares are as the DFT code divides it among the atoms, and another division would give other shares.", "zero_of_the_shifts": "The blank only adds HfO₂ to HfO₂, which should shift nothing, yet its vacuum step lies 0.21 ± 0.05 V from that of the stack with no layer, for an unknown cause. So the zero of these shifts is unsure by about that much, and those from the blank were mostly more negative than the measured ones.", "threshold_shift_of_all_cells_V": {"mean": -0.231, "standard_error": 0.065, "cells": 126, "mean_from_the_stack_with_no_layer": -0.014}, "r2SCAN": {"vacuum_step_hafnia_less_silica_eV": -1.682, "slab_gap_eV": 2.911, "highest_filled_state_shares": {"O": 0.94, "Si": 0.0, "Hf": 0.05, "B": 0.0, "Pa": 0.01}, "lowest_empty_state_shares": {"O": 0.13, "Si": 0.0, "Hf": 0.01, "B": 0.0, "Pa": 0.85}, "threshold_shift_V": 0.302, "largest_force_left_eV_per_angstrom": 0.279, "dopants": {"B": {"effective_coordination_number": 2.97, "oxygen_bond_angstrom": 1.374, "share_of_its_oxygens_on_Si": 0.17, "share_of_its_oxygens_on_Hf": 0.67}, "Pa": {"effective_coordination_number": 5.95, "oxygen_bond_angstrom": 2.195, "share_of_its_oxygens_on_Si": 0.27, "share_of_its_oxygens_on_Hf": 0.73}}, "Si_O_Si_bridges": 42, "oxygens_on_one_Si": 13, "O_O_bonds": 0}, "structure_from_the_learned_potentials": {"cell_angstrom": [10.5, 10.5, 28.0], "elements": "O O Si O O O O O O O Si O O O Si Si O O Si Si O O Si Si O O Si O Si Si O Si Si Si Si Si O Si Si O Si O Si O O O O O Si O O O O O O Si O O O O O O O Si O O Si O O O O O Hf O O Hf O O O O O Hf Hf Hf O Hf O O O O Hf O O O Hf O O Hf Hf O O O O O O O Hf O O O Hf Hf Hf O O O O O O O O Hf O O O Hf Hf Hf O Hf O Hf O O Hf O O O O Hf Hf Hf O O O B O O O Pa O O Pa O B O", "tags": "010111010010110100001001011111000111000000000101000011110111110111111000211212212211112222212211112211211212211121122121221121121222211211221221111111111111", "positions_angstrom": [[8.918, 8.432, 8.444], [1.184, 0.331, 14.054], [9.775, 1.052, 7.211], [7.473, 2.257, 10.64], [9.879, 8.583, 10.74], [5.5, 0.542, 11.129], [4.837, 8.443, 8.042], [1.476, 4.149, 12.258], [6.283, 1.078, 8.658], [0.777, 1.049, 6.623], [6.066, 7.275, 11.367], [5.702, 6.305, 5.614], [0.778, 0.477, 11.324], [5.146, 6.651, 10.105], [7.134, 6.383, 6.486], [1.571, 10.239, 12.568], [3.78, 4.45, 5.359], [2.109, 9.531, 5.498], [1.842, 8.138, 6.34], [5.511, 2.351, 8.012], [9.755, 6.917, 12.784], [2.535, 3.349, 7.313], [4.111, 5.93, 6.01], [8.638, 3.387, 10.491], [6.579, 3.515, 7.79], [3.167, 9.754, 16.998], [0.402, 1.464, 10.093], [3.129, 6.094, 12.015], [0.21, 7.621, 11.712], [8.489, 8.713, 9.965], [4.159, 5.885, 7.634], [8.142, 3.76, 7.512], [2.794, 3.078, 8.882], [3.216, 6.361, 13.606], [2.005, 5.241, 11.154], [1.066, 4.236, 13.829], [8.94, 2.442, 6.911], [2.239, 0.499, 6.196], [9.228, 8.556, 6.854], [8.087, 7.658, 6.084], [5.133, 6.892, 8.477], [8.111, 5.044, 6.487], [3.501, 2.99, 6.048], [4.367, 2.756, 9.081], [4.866, 2.257, 6.538], [10.082, 2.69, 10.735], [2.849, 6.98, 5.691], [4.978, 2.163, 15.138], [3.508, 9.333, 8.372], [3.264, 0.193, 7.478], [6.653, 6.576, 8.028], [2.259, 8.384, 7.909], [7.43, 7.678, 10.591], [0.922, 6.413, 10.84], [7.594, 4.395, 16.819], [4.356, 9.906, 11.332], [0.204, 7.961, 6.396], [2.479, 4.426, 9.831], [7.846, 10.175, 10.204], [6.575, 6.478, 12.731], [3.185, 10.4, 12.325], [2.888, 1.856, 16.758], [8.663, 4.085, 9.023], [6.783, 0.876, 10.194], [3.557, 9.658, 9.929], [8.407, 4.501, 11.596], [5.071, 6.463, 17.879], [1.814, 1.93, 9.435], [10.015, 4.354, 14.095], [9.102, 10.183, 6.601], [2.8, 1.732, 5.266], [9.939, 0.973, 8.83], [10.318, 7.961, 22.308], [6.943, 10.2, 17.015], [6.59, 7.028, 17.275], [6.818, 2.713, 22.31], [1.589, 5.015, 19.146], [1.571, 4.006, 22.682], [3.318, 1.238, 20.92], [3.503, 6.978, 17.471], [10.316, 9.213, 20.724], [3.318, 2.712, 22.308], [6.777, 3.77, 18.602], [10.445, 9.048, 18.528], [7.603, 2.218, 15.927], [8.767, 6.337, 17.208], [8.568, 1.568, 22.734], [3.318, 6.489, 20.922], [6.819, 6.488, 20.922], [8.566, 9.256, 22.682], [8.568, 5.376, 21.209], [8.4, 2.489, 18.67], [10.319, 6.49, 20.918], [1.567, 1.566, 22.732], [1.161, 1.174, 15.879], [8.235, 6.522, 15.216], [10.307, 10.322, 16.848], [10.219, 3.577, 18.573], [3.318, 7.962, 22.309], [5.067, 1.566, 22.734], [10.37, 5.023, 17.192], [1.242, 8.641, 12.444], [10.317, 1.239, 20.922], [3.33, 7.895, 14.114], [5.154, 8.567, 11.834], [5.068, 6.816, 22.734], [8.642, 1.02, 17.252], [6.817, 9.212, 20.726], [10.317, 3.963, 20.728], [5.128, 7.809, 18.968], [6.872, 8.902, 18.613], [6.245, 6.245, 15.088], [6.819, 7.961, 22.309], [1.578, 10.18, 19.129], [1.521, 7.689, 18.952], [5.064, 4.007, 22.683], [8.564, 4.008, 22.684], [5.044, 2.72, 18.12], [6.818, 1.239, 20.922], [5.01, 10.346, 18.924], [8.57, 6.816, 22.734], [5.068, 0.126, 21.209], [8.614, 7.869, 18.605], [5.121, 5.286, 16.555], [3.318, 3.962, 20.724], [1.534, 6.258, 17.533], [3.007, 3.34, 18.719], [1.566, 0.126, 21.207], [4.383, 10.02, 14.81], [5.068, 5.376, 21.21], [5.067, 9.256, 22.682], [8.566, 0.127, 21.209], [6.817, 3.961, 20.726], [2.654, 4.456, 17.045], [3.24, 8.817, 18.723], [1.566, 9.257, 22.68], [1.748, 2.99, 14.666], [8.496, 5.106, 19.052], [3.318, 9.211, 20.725], [10.318, 2.712, 22.31], [8.553, 5.464, 13.275], [1.567, 5.376, 21.21], [1.566, 6.816, 22.734], [7.135, 4.213, 14.522], [10.498, 7.513, 17.0], [4.382, 8.67, 14.625], [1.351, 2.454, 18.956], [4.479, 5.44, 14.107], [1.96, 5.572, 14.39], [4.799, 0.523, 16.671], [8.633, 10.354, 19.019], [10.258, 2.314, 16.79], [3.823, 3.717, 15.474], [5.22, 5.245, 19.038], [7.49, 3.554, 15.677], [5.497, 8.019, 15.027]]}, "structure_after_r2SCAN": {"cell_angstrom": [10.5, 10.5, 28.0], "elements": "O O Si O O O O O O O Si O O O Si Si O O Si Si O O Si Si O O Si O Si Si O Si Si Si Si Si O Si Si O Si O Si O O O O O Si O O O O O O Si O O O O O O O Si O O Si O O O O O Hf O O Hf O O O O O Hf Hf Hf O Hf O O O O Hf O O O Hf O O Hf Hf O O O O O O O Hf O O O Hf Hf Hf O O O O O O O O Hf O O O Hf Hf Hf O Hf O Hf O O Hf O O O O Hf Hf Hf O O O B O O O Pa O O Pa O B O", "tags": "010111010010110100001001011111000111000000000101000011110111110111111000211212212211112222212211112211211212211121122121221121121222211211221221111111111111", "positions_angstrom": [[8.918, 8.432, 8.444], [1.204, 0.106, 14.032], [9.775, 1.052, 7.211], [7.396, 2.289, 10.65], [9.786, 8.732, 10.78], [5.468, 0.563, 11.134], [4.837, 8.443, 8.042], [1.142, 4.395, 11.878], [6.283, 1.078, 8.658], [0.777, 1.049, 6.623], [6.035, 7.284, 11.307], [5.702, 6.305, 5.614], [0.774, 0.491, 11.33], [5.113, 6.639, 10.09], [7.134, 6.383, 6.486], [1.591, 10.189, 12.495], [3.78, 4.45, 5.359], [2.109, 9.531, 5.498], [1.842, 8.138, 6.34], [5.511, 2.351, 8.012], [9.91, 6.823, 12.59], [2.535, 3.349, 7.313], [4.111, 5.93, 6.01], [8.588, 3.372, 10.468], [6.579, 3.515, 7.79], [2.792, 9.638, 16.58], [0.377, 1.47, 10.101], [2.953, 6.205, 11.773], [0.23, 7.673, 11.503], [8.437, 8.762, 9.936], [4.159, 5.885, 7.634], [8.142, 3.76, 7.512], [2.794, 3.078, 8.882], [3.084, 6.329, 13.364], [1.87, 5.407, 10.837], [0.948, 4.253, 13.47], [8.94, 2.442, 6.911], [2.239, 0.499, 6.196], [9.228, 8.556, 6.854], [8.087, 7.658, 6.084], [5.133, 6.892, 8.477], [8.111, 5.044, 6.487], [3.501, 2.99, 6.048], [4.367, 2.756, 9.081], [4.866, 2.257, 6.538], [9.99, 2.629, 10.771], [2.849, 6.98, 5.691], [4.969, 2.017, 14.929], [3.508, 9.333, 8.372], [3.264, 0.193, 7.478], [6.653, 6.576, 8.028], [2.259, 8.384, 7.909], [7.395, 7.704, 10.547], [0.873, 6.617, 10.412], [7.4, 4.124, 16.434], [4.347, 9.915, 11.319], [0.204, 7.961, 6.396], [2.471, 4.506, 9.654], [7.796, 10.209, 10.184], [6.535, 6.44, 12.629], [3.19, 10.44, 12.307], [2.864, 1.714, 16.375], [8.663, 4.085, 9.023], [6.741, 0.902, 10.199], [3.544, 9.659, 9.927], [8.33, 4.556, 11.471], [4.844, 6.121, 17.494], [1.795, 1.976, 9.484], [9.944, 4.282, 13.951], [9.102, 10.183, 6.601], [2.8, 1.732, 5.266], [9.939, 0.973, 8.83], [10.114, 7.58, 21.889], [6.74, 9.939, 16.66], [6.394, 6.65, 16.97], [6.613, 2.332, 21.892], [1.428, 4.665, 18.724], [1.366, 3.625, 22.263], [3.114, 0.857, 20.502], [3.316, 6.715, 17.023], [10.112, 8.831, 20.306], [3.114, 2.331, 21.89], [6.676, 3.418, 18.222], [10.198, 8.607, 18.169], [7.593, 1.965, 15.521], [8.589, 5.953, 16.908], [8.364, 1.186, 22.316], [3.114, 6.108, 20.504], [6.615, 6.107, 20.503], [8.362, 8.875, 22.264], [8.364, 4.995, 20.791], [8.254, 2.143, 18.249], [10.114, 6.109, 20.5], [1.362, 1.184, 22.314], [1.221, 0.414, 15.971], [8.084, 6.356, 14.967], [10.05, 9.796, 16.481], [10.161, 3.146, 18.195], [3.114, 7.581, 21.891], [4.863, 1.185, 22.315], [10.186, 4.62, 16.85], [1.318, 8.608, 12.246], [10.113, 0.858, 20.503], [3.238, 7.826, 13.936], [5.133, 8.568, 11.813], [4.864, 6.435, 22.316], [8.514, 0.67, 16.838], [6.613, 8.83, 20.307], [10.113, 3.582, 20.309], [4.895, 7.456, 18.596], [6.653, 8.542, 18.204], [6.101, 5.983, 14.772], [6.615, 7.58, 21.89], [1.329, 9.852, 18.677], [1.362, 7.348, 18.534], [4.859, 3.626, 22.264], [8.36, 3.627, 22.266], [4.98, 2.282, 17.858], [6.614, 0.858, 20.504], [4.783, 9.96, 18.474], [8.366, 6.434, 22.316], [4.864, -0.256, 20.791], [8.393, 7.493, 18.273], [4.9, 4.966, 16.139], [3.113, 3.581, 20.306], [1.36, 5.896, 17.111], [2.941, 3.077, 18.256], [1.362, -0.255, 20.788], [4.412, 9.851, 14.612], [4.863, 4.995, 20.791], [4.863, 8.875, 22.264], [8.362, -0.254, 20.791], [6.613, 3.58, 20.308], [2.503, 4.184, 16.598], [3.026, 8.525, 18.265], [1.362, 8.875, 22.262], [1.816, 2.972, 13.982], [8.278, 4.756, 18.688], [3.114, 8.829, 20.306], [10.114, 2.331, 21.892], [8.578, 5.5, 13.111], [1.363, 4.995, 20.791], [1.362, 6.435, 22.316], [7.049, 4.006, 14.145], [10.289, 7.11, 16.645], [4.344, 8.502, 14.439], [1.347, 2.119, 18.606], [4.328, 5.324, 13.714], [1.841, 5.54, 14.158], [4.739, 0.443, 16.383], [8.429, 9.992, 18.617], [10.275, 1.778, 16.597], [3.629, 3.521, 14.934], [4.921, 4.853, 18.608], [7.377, 3.296, 15.268], [5.384, 7.779, 14.874]]}, "run_times": ["melt and quench of 2 cells with the learned potential PET-MAD, 64 runs (156 atoms): 2,902 to 4,770 s each on 4 vCPUs (AMD EPYC).", "r²SCAN relaxation, 127 runs (156 atoms): 248 to 3,036 s each on 16 vCPUs (AMD EPYC, Intel Xeon).", "HSE06 single point, 4 runs (156 atoms): 382 to 562 s each on 16 vCPUs (AMD EPYC)."]}